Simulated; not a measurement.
{"step": "cyclo[C(CHCH)CHCHCHCH]* → cyclo[C(CCH)CHCHCHCH]* + H*", "face": "Mo(110)", "about": "Part of a network of reactions for the thermal atomic layer deposition of Mo on itself. The slab was cut from the crystal at rev-vdW-DF2's lattice (a = 3.149 Å), and is 6.7 Å thick, with its lowest 50% of atoms held. In rev-vdW-DF2's tests of this slab with Cl, CO and an adatom, a finer k-mesh than the energies' moved an energy of adsorption by up to 0.03 eV (1.5%), a wider cell (where the site was the same) by 0.02 eV (0.8%), and more held layers by 0.02 eV (0.9%), where the percentages are of those energies' mean size. ", "method": "Plane-wave PAW DFT in our DFT code. rev-vdW-DF2 made the structures and vibrations, from starts that learned potentials proposed, and r²SCAN+rVV10, optB88-vdW and RPBE are single points on those structures. optB88-vdW is close kin to rev-vdW-DF2, so their agreement shows little, and RPBE has no dispersion, so it binds large fragments too weakly. A star marks what is adsorbed. Each fragment is alone in its cell on a clean face, where a film that grows is crowded and rough. Energies are electronic, with no zero-point energy unless they say so. The slab is Mo64, with its lowest 32 atoms held, in a cell of 1.12 nm² by 22.5 Å, with a dipole correction. Its k-mesh is 2×2 shifted for structures and 3×3 for energies, which are extrapolated from a Gaussian smearing of 0.2 eV. Each energy had a search for lower electronic states. rev-vdW-DF2's also tested for a magnet, and the other methods have spin only where it found one. Wavenumbers are with the slab held still, so by the reduced mass the stretch of a bond to one of its atoms is too low, by up to about half where that atom is much the lighter. Reactants and products are each at their lowest found, and apart, from runs that aren't among those timed here. Atoms count as bonded within 1.22 times the sum of their covalent radii plus 0.1 Å, and hollows of different stacking aren't told apart.", "search": "The learned potential PET-MAD began 18 scans and 40 guesses with the bonds half made, and refined the lowest, which it also tried at 24 other places. Another learned potential climbed from 32 copies of the lowest tops. DFT tried 3 of the lowest paths, and a lower one may exist. Moves between sites and conformers are taken to be faster than the step. One calculator jumped between all these structures, which is the likely cause of any warning on its trajectory's energy.", "known_errors": ["Against 15 barriers of small molecules on Ru, Rh, Ir and NiAl, derived from measurements (three are those of functionals that match molecular beams, one of them RPBE), the mean absolute error was 0.41 eV (46% of the mean size) in rev-vdW-DF2, 0.50 (55%) in r²SCAN+rVV10, 0.35 (39%) in optB88-vdW and 0.16 (18%) in RPBE. On average rev-vdW-DF2 put the 7 from the gas 0.56 eV (77%) too low, the 5 splittings on the surface 0.29 eV (31%) too low and the 3 recombinations 0.28 eV (22%) too high. In rev-vdW-DF2, 29 differences between them of over 0.2 eV (0.87 on average) were 58% off, and 86% had the right sign. So rev-vdW-DF2 missed our pass mark (0.2 eV and 25%, with differences under 50% off and 85% right in sign). RPBE met it. Trends between faces are barely tested. No measured case had a halogen, a precursor or a large ligand, or was on Mo or a silicide.", "A random 162 steps were searched again on PET-MAD alone, about three times as hard and from another seed. In rev-vdW-DF2 its top was over 0.1 eV lower (about 14% of a typical barrier) in 24, and that much higher in 11. Only 10 of the lower ones were converged saddles that lead to the products, and those were at most 0.5 eV lower.", "As a test of the program alone, VASP made r²SCAN+rVV10 single points on the same structures for 1099 steps of smaller fragments without spin. Its barriers differed from our DFT code's by a mean 0.004 eV (0.6% of their mean size), and by at most 0.03."], "outcome": "The top is a saddle that was converged on DFT's forces, with a negative curvature along its mode. DFT relaxations from its two sides gave the structures before and after it. Those could stop at 0.05 eV/Å, so either may be a shelf and no true minimum.", "top_above_the_reactants_eV": {"rev-vdW-DF2": 0.58, "r²SCAN+rVV10": 0.6, "optB88-vdW": 0.64, "RPBE": 0.63, "range": "0.06 eV, 10% of their mean size (0.06 eV without RPBE)"}, "reaction_energy_eV": {"rev-vdW-DF2": -0.39, "r²SCAN+rVV10": -0.46, "optB88-vdW": -0.35, "RPBE": -0.38, "range": "0.11 eV, 28% of their mean size (0.11 eV without RPBE)", "signs": "agree"}, "rates": {"about": "By transition-state theory, at kT/h over the highest in free energy of the top and the two sides, with no tunnelling, diffusion or count of equivalent paths. Where two fragments meet, a constant is per site, and is to be multiplied by both coverages. The adsorbate's atoms vibrate harmonically on a rigid slab, with imaginary modes and those under 50 cm⁻¹ raised to that, which understates the entropy of what is loosely bound.", "°C": [200, 300, 400], "forward": {"rev-vdW-DF2_zero_point_change_to_the_top_eV": -0.13, "rev-vdW-DF2_prefactor_over_the_top_at_300_°C_per_s": "7.1e+12", "log10_rate_constant_per_s": {"rev-vdW-DF2": [8.0, 8.9, 9.5], "r²SCAN+rVV10": [7.8, 8.7, 9.4], "optB88-vdW": [7.4, 8.4, 9.1], "RPBE": [7.5, 8.4, 9.1], "range": [0.6, 0.5, 0.4], "range_without_RPBE": [0.6, 0.5, 0.4]}}, "backward": {"rev-vdW-DF2_zero_point_change_to_the_top_eV": -0.03, "rev-vdW-DF2_prefactor_over_the_top_at_300_°C_per_s": "8.0e+12", "log10_rate_constant_per_s": {"rev-vdW-DF2": [2.8, 4.6, 5.9], "r²SCAN+rVV10": [1.9, 3.9, 5.3], "optB88-vdW": [2.6, 4.4, 5.7], "RPBE": [2.4, 4.3, 5.6], "range": [0.9, 0.7, 0.6], "range_without_RPBE": [0.9, 0.7, 0.6]}}}, "in_rev-vdW-DF2": {"apart": {"cyclo[C(CHCH)CHCHCHCH]*": "C to 3 Mo; C to 2 Mo (×3); C to 1 Mo (×3)", "cyclo[C(CCH)CHCHCHCH]*": "C to 3 Mo (×2); C to 1 Mo (×3); C to 2 Mo (×2)", "H*": "H to 3 Mo"}, "along_the_path": {"before": {"eV_against_the_top_on_the_structures_mesh": -0.54, "parting_C3–H4_Å": 1.1, "bonded": "C to 3 Mo; C to 2 Mo (×3); C to 1 Mo (×3)"}, "top": {"eV_against_the_top_on_the_structures_mesh": 0.0, "parting_C3–H4_Å": 1.48, "bonded": "C to 3 Mo (×2); H to 1 Mo; C to 1 Mo (×3); C to 2 Mo (×2)"}, "after": {"eV_against_the_top_on_the_structures_mesh": -0.95, "parting_C3–H4_Å": 3.15, "bonded": "C to 3 Mo (×2); H to 3 Mo; C to 1 Mo (×4); C to 2 Mo"}}, "at_the_top": {"bonds_to_the_slab_Å": {"C1–Mo(s)": [2.18, 2.26, 2.34], "C3–Mo(s)": [2.13, 2.28, 2.53], "H4–Mo(s)": [1.85], "C5–Mo(s)": [2.26], "C6–Mo(s)": [2.43], "C8–Mo(s)": [2.2], "C10–Mo(s)": [2.37, 2.52], "C12–Mo(s)": [2.36, 2.62]}, "own_bonds_Å": {"C1–C3": 1.45, "C3–C5": 1.44, "C5–C6": 1.44, "C6–C8": 1.47, "C8–C10": 1.47, "C5–C12": 1.5, "C10–C12": 1.49}, "bader_charge_e": -1.96, "bader_charges_e": {"C1": -0.62, "C3": -0.43, "C5": -0.1, "C6": -0.19, "C8": -0.2, "C10": -0.25, "C12": -0.28}, "work_function_eV": {"clean": 4.84, "with_it": 4.16}, "d_band_centre_of_the_bonded_atoms_when_clean_eV": -0.21, "largest_move_of_a_slab_atom_Å": 0.2, "wavenumbers_cm-1": "923i 138 192 210 255 294 333 399 431 500 518 537 594 633 683 705 715 741 750 791 859 875 904 951 1013 1023 1037 1149 1173 1229 1265 1273 1371 1529 2935 3001 3019 3060 3083", "structure_Å": "C1 0.00 0.00 1.59; H2 -0.42 0.25 2.57; C3 1.35 -0.54 1.59; H4 2.46 0.43 1.64; C5 1.81 -1.81 2.09; C6 3.17 -2.29 2.16; H7 4.01 -1.68 2.50; C8 3.14 -3.75 2.32; H9 3.82 -4.27 2.99; C10 1.74 -4.17 2.15; H11 1.40 -5.08 2.66; C12 0.86 -2.97 2.08; H13 -0.01 -2.93 2.75; Mo(s) -1.24 0.93 0.06; Mo(s) -0.38 -1.71 0.15; Mo(s) 1.54 1.01 0.14; Mo(s) 2.45 -1.64 -0.07; Mo(s) 3.32 -4.27 0.19; Mo(s) 0.61 -4.16 0.06"}}, "run_times": ["a search for a fragment's poses with the learned potential PET-MAD (77 atoms): 408 s on 16 vCPUs (AMD EPYC).", "a search for a step's saddles with the learned potential PET-MAD (77 atoms): 351 s on 16 vCPUs (AMD EPYC).", "rev-vdW-DF2 search for a saddle and its ends in our DFT code, with the learned potential PET-MAD choosing the steps (77 atoms): 1,387 s on 16 vCPUs (Intel Xeon).", "rev-vdW-DF2 relaxation of a slab in our DFT code (64 atoms): 29 s on 16 vCPUs (AMD EPYC).", "rev-vdW-DF2 single point on a slab in our DFT code, with a search for lower electronic states, 3 runs (64 to 77 atoms): 19 to 276 s each on 16 vCPUs (AMD EPYC).", "r²SCAN+rVV10 single point on a slab in our DFT code, with a search for lower electronic states, 2 runs (64 to 77 atoms): 123 to 408 s each on 16 vCPUs (AMD EPYC, Intel Xeon).", "optB88-vdW single point on a slab in our DFT code, with a search for lower electronic states, 2 runs (64 to 77 atoms): 37 to 49 s each on 16 vCPUs (AMD EPYC).", "RPBE single point on a slab in our DFT code, with a search for lower electronic states, 2 runs (64 to 77 atoms): 32 to 115 s each on 16 vCPUs (AMD EPYC, Intel Xeon).", "searches for saddles and their ends with a learned potential, and not DFT (77 atoms): 17 s on one shared H100.", "rev-vdW-DF2 force constants of an adsorbate by finite differences in our DFT code, 3 runs (77 atoms): 356 to 492 s each on 16 vCPUs (AMD EPYC, Intel Xeon)."]}